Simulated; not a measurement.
{"formula": "Ag2Ga3Al6", "space_group": "R-3m", "property": "optical response and colour of a metal", "method": {"name": "r²SCAN", "program": "dft", "known_error": "In our tests on 21 metals, its reflectance near 633 nm missed the measured one by 4 percentage points in the median, but by 19 to 28 in copper, TiN and AuAl₂, and in an earlier test by 38 in VN."}, "notes": ["The spectrum is that of independent particles, without local fields or spin–orbit coupling. The free electrons' damping isn't calculated, but taken as 0.1 eV. The transitions between bands are smeared by 0.1 eV, and their lifetimes, which would smooth peaks and dips, are left out.", "A reflectance is a flat surface's at normal incidence, and the colour is that of its mirror reflection in daylight. They and ε are means over polarisations. The film is free-standing and has that mean ε, and the sunlight is AM1.5G. The sphere is far smaller than the wavelength, and a value for a range is a mean over photon energy.", "The lowest plasmon is taken as the first energy at which ε₁ rises through zero with an ε₂ under 2, or under 5 if that zero is sharp. The strongest peak of energy loss can lie far higher. Over 8 eV ε₁ often grazes zero, so the plasmon can be many eV wide, and another zero could have counted. Its energy hasn't been tested against measurement."], "structure": {"cell": {"a": 2.923, "c": 73.457}, "sites": [["Ag", "6c", 0, 0, 0.4549], ["Ga", "3a", 0, 0, 0], ["Ga", "6c", 0, 0, 0.2722], ["Al", "6c", 0, 0, 0.0915], ["Al", "6c", 0, 0, 0.1817], ["Al", "6c", 0, 0, 0.3641]], "relaxed_in": "r²SCAN", "starting_structure": "a calculated one from the Alexandria database"}, "values": {"unscreened_plasma_energy_of_free_electrons_eV": 8.16, "least_unscreened_plasma_energy_over_polarisations_eV": 6.75, "polarisation_of_plasmon_and_onset": "across c", "lowest_plasmon_eV": 14.5, "interband_onset_eV": null, "reflectance_percent": {"450 nm": 87, "550 nm": 89, "633 nm": 89, "650 nm": 89}, "permittivity_at_633_nm": {"ε1": -52, "ε2": 25}, "interband_ε2": {"0.5 eV": 175, "0.75 eV": 140, "1 eV": 102, "1.25 eV": 71, "1.5 eV": 58, "2 eV": 22, "3 eV": 8.2, "5 eV": 1.8}, "plasmonic_quality_−ε1/ε2_at_633_nm": 2.1, "colour_CIELAB": {"L*": 96, "a*": 0, "b*": 1, "C*": 1}, "sunlight_absorbed_by_an_opaque_piece_percent": 12, "daylight_through_a_10_nm_film_percent": 10, "width_of_hyperbolic_range_eV": 0.0, "absorption_of_a_small_sphere_in_water_um2_per_um3": {"400 to 700 nm": 3.7, "700 to 1350 nm": 0.95}, "mean_interband_ε2_from_800_to_2500_nm": 102}, "ground_state": {"method": "r²SCAN", "program": "dft", "energy_above_hull_meV_per_atom": 56, "magnetic_order": "none"}, "notes_on_the_results": {"notes": ["The free electrons' plasma energy is 8.16 eV (8.8 across c and 6.7 along c). The plasmon is given for light polarised across c, where the crystal conducts best. With the transitions between bands, the lowest plasmon lies at 14.50 eV, where that polarisation's ε₁ rises through zero and ε₂, with the free electrons' part, is 0.44.", "For light polarised across c, the ε₂ of the transitions between bands is already over 1 at 0.3 eV, the lowest energy that is looked at, so no onset is given. A clear window, in which it stays under 1 just above the plasmon, is looked for only where the plasmon lies under 5 eV.", "The absorption of a small sphere of it in water has no strong, clear peak between 0.5 and 5 eV, but rises to 45 μm² per μm³ by 5 eV. The sphere's plasmon needs ε₁ near −3.5 and a small ε₂."]}, "run_times": {"this_property": ["r²SCAN single point with independent-particle optics (11 atoms, 484 k-points, 107 bands, k·p interpolation between the k-points): 90 s on 4 vCPUs (AMD EPYC)."]}}